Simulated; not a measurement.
{"formula": "HfGeS", "space_group": "P4/nmm", "property": "surface energy and work function", "of": {"face": "(1 0 1)", "termination": "S, with Ge at 0.40 Å beneath it as cut"}, "method": {"name": "r²SCAN on a slab", "program": "dft", "known_error": "In our r²SCAN tests, work functions were 0.2 eV too low on average and up to 0.7 (37 faces of 16 crystals), and five elements' mean surface energies within 21% of measurement; compounds' are untested."}, "notes": ["The surface stress is rough: in our test on one face of a metal, it went from 0.8 to 1.9 N/m with the mesh and the thickness.", "The cut breaks 12.6 Hf–S (2.70 Å), 6.3 Ge–Ge (2.56 Å), 6.3 Hf–Ge (2.83 Å) and 6.3 Hf–Hf (3.62 Å) bonds per nm², for the two new faces together.", "The slab is bare and stoichiometric. A learned potential (PET-OMat) chose its cut and starting positions, from which r²SCAN relaxed it. A reconstruction may have been missed, and no other thickness was tried.", "The values leave out spin–orbit coupling."], "values": {"surface_energy_J_per_m2": 1.13, "work_function_eV": 4.8, "tensile_surface_stress_averaged_over_directions_N_per_m": 3.4, "outer_atoms_move_out_from_slab_middle_A": {"S": -0.06}}, "structure": {"origin_choice": 2, "cell": {"a": 3.617, "c": 7.965}, "sites": [["Hf", "2c", 0.25, 0.25, 0.2731], ["Ge", "2a", 0.75, 0.25, 0], ["S", "2c", 0.25, 0.25, 0.6201]], "relaxed_in": "r²SCAN", "starting_structure": "a measured one from the Crystallography Open Database", "slab": {"atoms": 30, "thickness_A": 16.5, "surface_cell": {"a": 3.62, "b": 8.75, "gamma": 90.0}}}, "ground_state": {"method": "r²SCAN", "program": "dft", "energy_above_hull_meV_per_atom": 0, "magnetic_order": "none"}, "run_times": {"this_property": ["The learned potential PET-OMat, first guess at the structure, which DFT may not use (6 atoms): 10 s on 4 vCPUs (AMD EPYC).", "The learned potential PET-OMat, screening and relaxations of candidate slabs, 3 runs (at most 112 atoms): from 23 s (1 face) to 60 s (12 faces) on 16 vCPUs, summing to 1.9 min.", "r²SCAN relaxation in a fixed cell, 4 runs (cell with vacuum): from 12 s (12 atoms, 100 k-points, 4 steps) to 2.9 min (48 atoms, 30 k-points, 6 steps) on 16 vCPUs (AMD EPYC), summing to 4.2 min.", "r²SCAN single point, 4 runs: from 22 s (6 atoms, 2,025 k-points) to 49 s (6 atoms, 2,100 k-points) on 4 vCPUs (AMD EPYC), summing to 2.2 min.", "r²SCAN single point, 4 runs: from 21 s (24 atoms, 105 k-points, cell with vacuum) to 2.6 min (48 atoms, 60 k-points, cell with vacuum) on 16 vCPUs (AMD EPYC), summing to 4.1 min.", "Together these used 2.9 vCPU-hours.", "These runs were for 4 cuts of its faces together."]}}